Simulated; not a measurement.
{"formula": "Nb4C2SbAs", "space_group": "P-6m2", "property": "electric field gradients and quadrupole couplings", "method": {"name": "r²SCAN", "program": "dft", "known_error": "In our tests on 74 crystals, 83 quadrupole couplings of various elements lay typically 10% from the measured ones, and within 25% four times in five, though small ones can be far off."}, "notes": ["The gradients are for atoms at rest. Vzz is the tensor's principal value of largest size. A coupling is the size of eQVzz/h, for the isotope's tabulated quadrupole moment Q (Stone, IAEA, INDC(NDS)-0833, 2021). A site's number counts its element's sites in the structure's order.", "Spin–orbit coupling is left out, which can move the gradients at and beside Sb. In our tests it moved some heavy elements' by next to nothing, and Bi's in Bi₂Se₃ by over half.", "At Nb1, Nb2, C and Sb, a coarser mesh of k-points may change the gradient by up to a quarter, or by 0.04 × 10²¹ V/m² where it is small."], "structure": {"cell": {"a": 3.352, "c": 12.457}, "sites": [["Nb", "2g", 0, 0, 0.3527], ["Nb", "2h", "1/3", "2/3", 0.1742], ["C", "2i", "2/3", "1/3", 0.2606], ["Sb", "1a", 0, 0, 0], ["As", "1d", "1/3", "2/3", 0.5]], "relaxed_in": "r²SCAN", "starting_structure": "a calculated one from the Open Quantum Materials Database"}, "values": {"sites": {"Nb1": {"Vzz_1e21_V_per_m2": 0.01}, "Nb2": {"Vzz_1e21_V_per_m2": 2.55, "asymmetry": 0.0, "isotope": "93Nb", "quadrupole_coupling_size_MHz": 19.8, "highest_NQR_line_MHz": 3.29}, "C": {"Vzz_1e21_V_per_m2": 0.27, "asymmetry": 0.0}, "Sb": {"Vzz_1e21_V_per_m2": -16.6, "asymmetry": 0.0, "isotope": "121Sb", "quadrupole_coupling_size_MHz": 218, "highest_NQR_line_MHz": 65.4}, "As": {"Vzz_1e21_V_per_m2": -4.02, "asymmetry": 0.0, "Vzz_axis": "along c", "isotope": "75As", "quadrupole_coupling_size_MHz": 30.3, "highest_NQR_line_MHz": 15.1}}}, "ground_state": {"method": "r²SCAN", "program": "dft", "energy_above_hull_meV_per_atom": 35, "magnetic_order": "none"}, "notes_on_the_results": {"notes": ["By Löwdin's projections, As's p orbital along the axis of Vzz holds 1.28 electrons, and the two across it 1.20 each on average. These counts move charge from anions to cations, so they compare only between sites with like neighbours, and to about 0.03 electron. In our tests an imbalance of under 0.2 electron followed the gradient poorly.", "At Nb1 the asymmetry comes out as 0.00, and 93Nb's coupling and highest NQR line as 0.093 and 0.015 MHz. Only Vzz is given as a value, and it shows only that the gradient is near zero, since in a metal so small a one may be mostly the k-mesh's noise."]}, "run_times": {"this_property": ["r²SCAN single point with electric field gradients (8 atoms, 4,032 k-points): 18 s on 16 vCPUs (AMD EPYC).", "r²SCAN single point with electric field gradients (8 atoms, 1,805 k-points): 32 s on 4 vCPUs (AMD EPYC).", "r²SCAN single point (8 atoms, 900 k-points): 27 s on 4 vCPUs (AMD EPYC).", "Together these used 8.7 vCPU-minutes."]}}